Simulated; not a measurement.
{"material": "amorphous SiO₂/largely crystalline HfO₂ with an oxide layer of 75% Eu and 25% Ga", "family": "dipole layers between amorphous silica and largely crystalline hafnia", "design": {"dopant": "Ga", "codopant": "Eu", "share": 75}, "added_cations_1e14_per_cm2": {"Eu": 5.44, "Ga": 1.81}, "method": "Learned potentials made this structure. NEP89 quenched the two films, and PET-MAD relaxed them, and then, with every mass set to 25 u, melted the middle of the stack at 5000 K, held it at 3200 K for 4.5 ps, cooled it to 1400 K in 9 ps and then to 100 K, and relaxed it. r²SCAN in VASP at 420 eV (PAW, Γ point, dipole correction) then relaxed it for up to 12 steps, towards 0.12 eV/Å. Atoms tagged 0 stayed where the potentials put them, and those tagged 2 moved as one body. A threshold shift is the vacuum step of a blank, which is the same stack with a layer of HfO₂, less this stack's. The learned potential is poor for open 4f shells, so it melted Y in place of Eu, and only the DFT relaxation tells the two apart. There Eu is trivalent, with its 4f electrons held in the core, so their levels are left out of the gap. Our DFT code has no PAW file of Eu, Gd or Yb with 4f in the core, so VASP calculated these cells. The undoped ones are our DFT code's.", "check_against_measurements": "This method missed its check: for six elements, differences between mean shifts were 0.32 V off, where 0.25 was allowed and predicting no change gives 0.44. That supports a large change's direction, and not its size. The other quantities are unchecked. No measured shift was compared for Eu. No measured shift was compared for Ga.", "limits": "There is no silicon channel, gate metal or fixed charge, and the layer was put at the interface by hand. The potentials have no explicit long-range electrostatics. PET-MAD's energies favour large dipoles more than r²SCAN's do, so it probably exaggerates differences between layers. The slab's free faces can set its gap. The melt's height is fixed by an assumed volume for each oxide, which the added thickness mostly repeats.", "note": "This is one small glass. Its step scatters from glass to glass by 0.6 to 1.2 V, depending on the layer, so only the mean of many is a prediction. A state's shares are of its weight inside VASP's PAW spheres, and another division would give other shares.", "zero_of_the_shifts": "The blank only adds HfO₂ to HfO₂, which should shift nothing, yet its vacuum step lies 0.26 ± 0.05 V from that of the stack with no layer, for an unknown cause. So the zero of these shifts is unsure by about that much, and those from the blank were mostly more negative than the measured ones.", "threshold_shift_of_all_cells_V": {"mean": -0.338, "standard_error": 0.074, "cells": 128, "mean_from_the_stack_with_no_layer": -0.073}, "r2SCAN": {"vacuum_step_hafnia_less_silica_eV": -2.55, "slab_gap_eV": 3.741, "highest_filled_state_shares": {"O": 0.89, "Si": 0.0, "Hf": 0.01, "Ga": 0.01, "Eu": 0.09}, "lowest_empty_state_shares": {"O": 0.15, "Si": 0.0, "Hf": 0.85, "Ga": 0.0, "Eu": 0.0}, "threshold_shift_V": 0.606, "largest_force_left_eV_per_angstrom": 0.107, "dopants": {"Eu": {"effective_coordination_number": 4.84, "oxygen_bond_angstrom": 2.278, "share_of_its_oxygens_on_Si": 0.56, "share_of_its_oxygens_on_Hf": 0.44}, "Ga": {"effective_coordination_number": 3.7, "oxygen_bond_angstrom": 1.868, "share_of_its_oxygens_on_Si": 0.12, "share_of_its_oxygens_on_Hf": 0.62}}, "Si_O_Si_bridges": 41, "oxygens_on_one_Si": 14, "O_O_bonds": 0}, "structure_from_the_learned_potentials": {"cell_angstrom": [10.5, 10.5, 29.0], "elements": "O O O O O Si Si O Si Si Si Si O O O O O O Si O O O Si O Si Si O Si Si O O O O O O Si O O O O Si O O O O Si Si Si O O O Si Si Si O O O O O O O Si O O O Si O O Si Si O O Hf Hf O Hf Hf O Hf O O O O O Hf O O O O Hf O O Hf Hf Hf Hf Hf O Hf O O Hf Hf O O O O O O O O Hf O O Hf O Hf O O O O O Hf O O Hf O O O O O Hf O O O O Hf O Hf O O O Hf O O Ga Eu Ga O Eu Eu O Eu O O O O O O O Eu O Eu O", "tags": "11100010101011010011110001001100010111001110101101010011110111000111000021212112221112111112212111112221211122222222222121111112212221112112122211111111111111111111", "positions_angstrom": [[7.697, 0.403, 10.097], [1.301, 8.438, 9.743], [0.237, 8.565, 12.403], [3.056, 2.138, 5.203], [9.836, 2.84, 7.496], [6.588, 8.017, 8.452], [0.156, 8.205, 10.836], [6.633, 6.939, 7.248], [2.824, 8.232, 9.299], [5.746, 5.693, 6.76], [6.214, 3.612, 11.129], [9.728, 3.36, 5.941], [9.486, 9.133, 10.257], [8.098, 1.138, 14.134], [7.892, 8.933, 8.298], [2.668, 8.262, 13.218], [4.562, 0.267, 6.37], [6.863, 2.815, 7.436], [7.341, 6.518, 10.667], [10.356, 2.371, 11.863], [4.901, 0.96, 12.066], [6.299, 7.484, 9.932], [1.737, 2.535, 6.036], [1.404, 1.349, 7.113], [3.181, 6.99, 6.616], [9.981, 5.626, 9.699], [0.522, 5.616, 8.445], [4.098, 9.515, 7.237], [1.129, 8.199, 13.696], [0.369, 3.952, 18.002], [2.936, 9.624, 8.388], [5.341, 8.984, 8.126], [10.031, 4.957, 6.066], [1.502, 0.489, 12.199], [1.696, 6.51, 6.214], [1.206, 1.683, 11.168], [3.553, 7.869, 10.695], [2.671, 2.493, 11.217], [3.284, 7.019, 8.25], [5.412, 4.876, 8.121], [3.736, 7.45, 12.264], [0.706, 1.534, 9.602], [5.052, 3.483, 12.248], [1.871, 3.975, 6.805], [5.198, 8.076, 12.596], [6.883, 3.196, 5.841], [9.231, 3.492, 11.641], [3.922, 2.222, 12.286], [3.531, 8.483, 6.114], [2.111, 4.565, 15.728], [0.426, 2.668, 5.081], [9.163, 1.863, 15.165], [5.512, 3.273, 8.236], [0.095, 1.511, 8.068], [0.068, 6.57, 10.864], [6.605, 5.14, 11.002], [8.489, 6.294, 9.535], [9.645, 4.137, 10.207], [6.562, 4.777, 5.711], [7.691, 7.21, 12.104], [7.106, 9.391, 13.567], [8.658, 10.038, 9.166], [9.449, 0.382, 7.97], [4.343, 6.039, 6.036], [8.344, 2.953, 5.233], [6.651, 7.868, 13.207], [5.64, 2.91, 9.793], [3.665, 5.924, 12.692], [0.892, 5.282, 6.906], [4.426, 1.811, 5.994], [4.299, 2.592, 7.417], [5.72, 2.302, 5.146], [7.417, 1.774, 23.489], [0.582, 3.095, 19.813], [2.164, 0.63, 23.909], [0.526, 7.979, 19.676], [3.916, 1.78, 23.489], [9.004, 0.799, 16.458], [9.179, 0.079, 18.379], [2.161, 5.884, 23.917], [0.413, 3.034, 21.91], [9.164, 8.323, 23.858], [4.551, 7.146, 18.464], [8.481, 3.26, 15.6], [3.897, 3.256, 19.731], [5.668, 0.63, 23.912], [6.36, 1.341, 16.633], [2.137, 4.301, 20.326], [2.397, 1.853, 19.689], [7.196, 3.01, 19.774], [2.019, 9.532, 20.212], [0.411, 5.559, 22.102], [3.911, 7.034, 23.486], [1.96, 0.346, 18.487], [9.164, 9.691, 22.38], [7.375, 10.134, 15.481], [7.613, 8.042, 19.779], [5.643, 4.252, 20.295], [9.103, 5.445, 18.261], [9.232, 9.371, 20.174], [9.161, 5.882, 23.919], [0.413, 1.776, 23.49], [5.665, 9.695, 22.384], [5.758, 9.246, 20.156], [5.663, 5.886, 23.916], [5.782, 9.363, 16.425], [4.012, 6.42, 15.934], [8.651, 8.725, 15.913], [7.416, 0.308, 22.091], [5.663, 3.072, 23.864], [9.165, 3.068, 23.872], [2.163, 9.697, 22.38], [2.16, 8.325, 23.852], [0.413, 8.285, 21.9], [7.414, 7.031, 23.489], [0.413, 0.312, 22.094], [9.163, 4.441, 22.397], [7.423, 3.031, 21.91], [5.66, 8.326, 23.858], [0.476, 6.92, 14.477], [3.914, 8.286, 21.9], [6.731, 6.945, 14.515], [10.321, 7.777, 16.157], [2.273, 7.058, 19.667], [7.722, 1.19, 19.177], [5.839, 0.141, 18.252], [3.358, 3.867, 17.939], [7.418, 8.28, 21.902], [3.913, 5.558, 22.103], [0.087, 1.276, 19.086], [3.917, 0.312, 22.096], [5.664, 4.446, 22.394], [2.166, 3.071, 23.864], [7.512, 9.35, 18.245], [9.353, 6.797, 19.867], [6.058, 4.421, 15.451], [0.412, 7.033, 23.486], [7.341, 6.586, 18.436], [3.827, 8.395, 19.759], [9.162, 0.625, 23.91], [7.565, 3.911, 18.029], [7.416, 5.558, 22.103], [2.161, 4.444, 22.393], [3.916, 3.034, 21.907], [7.632, 2.828, 11.548], [6.81, 3.13, 16.476], [3.91, 4.748, 14.471], [1.768, 3.229, 16.834], [0.45, 6.781, 17.846], [8.14, 5.209, 14.545], [7.007, 0.61, 12.062], [9.149, 3.987, 20.133], [2.725, 5.948, 17.58], [0.168, 2.064, 14.769], [9.089, 4.534, 12.817], [5.343, 1.89, 19.248], [3.341, 2.383, 13.807], [3.848, 10.012, 18.41], [9.05, 6.063, 16.342], [0.425, 9.346, 17.994], [5.869, 7.124, 16.664], [0.976, 9.274, 14.951], [1.788, 0.836, 14.306], [2.026, 1.407, 16.77]]}, "structure_after_r2SCAN": {"cell_angstrom": [10.5, 10.5, 29.0], "elements": "O O O O O Si Si O Si Si Si Si O O O O O O Si O O O Si O Si Si O Si Si O O O O O O Si O O O O Si O O O O Si Si Si O O O Si Si Si O O O O O O O Si O O O Si O O Si Si O O Hf Hf O Hf Hf O Hf O O O O O Hf O O O O Hf O O Hf Hf Hf Hf Hf O Hf O O Hf Hf O O O O O O O O Hf O O Hf O Hf O O O O O Hf O O Hf O O O O O Hf O O O O Hf O Hf O O O Hf O O Ga Eu Ga O Eu Eu O Eu O O O O O O O Eu O Eu O", "tags": "11100010101011010011110001001100010111001110101101010011110111000111000021212112221112111112212111112221211122222222222121111112212221112112122211111111111111111111", "positions_angstrom": [[7.667, 0.438, 10.011], [1.277, 8.388, 9.718], [0.238, 8.53, 12.393], [3.056, 2.138, 5.203], [9.836, 2.84, 7.496], [6.588, 8.017, 8.452], [0.128, 8.198, 10.813], [6.633, 6.939, 7.248], [2.811, 8.233, 9.286], [5.746, 5.693, 6.76], [6.268, 3.593, 11.127], [9.728, 3.36, 5.941], [9.477, 9.18, 10.272], [8.257, 1.07, 14.084], [7.892, 8.933, 8.298], [2.634, 8.034, 13.211], [4.562, 0.267, 6.37], [6.863, 2.815, 7.436], [7.345, 6.487, 10.631], [10.39, 2.268, 11.826], [4.887, 0.86, 12.012], [6.282, 7.436, 9.909], [1.737, 2.535, 6.036], [1.404, 1.349, 7.113], [3.181, 6.99, 6.616], [9.973, 5.587, 9.672], [0.522, 5.616, 8.445], [4.098, 9.515, 7.237], [1.085, 8.012, 13.66], [0.493, 3.854, 17.918], [2.936, 9.624, 8.388], [5.341, 8.984, 8.126], [10.031, 4.957, 6.066], [1.588, 0.402, 12.107], [1.696, 6.51, 6.214], [1.26, 1.632, 11.126], [3.552, 7.905, 10.683], [2.706, 2.475, 11.204], [3.284, 7.019, 8.25], [5.412, 4.876, 8.121], [3.767, 7.374, 12.202], [0.742, 1.514, 9.576], [5.128, 3.382, 12.258], [1.871, 3.975, 6.805], [5.2, 8.052, 12.592], [6.883, 3.196, 5.841], [9.312, 3.422, 11.56], [3.96, 2.151, 12.242], [3.531, 8.483, 6.114], [2.19, 4.49, 15.612], [0.426, 2.668, 5.081], [9.336, 1.772, 15.11], [5.512, 3.273, 8.236], [0.095, 1.511, 8.068], [-0.011, 6.566, 10.846], [6.628, 5.133, 11.086], [8.459, 6.202, 9.485], [9.707, 4.065, 10.126], [6.562, 4.777, 5.711], [7.735, 7.258, 12.017], [7.133, 9.348, 13.556], [8.656, 10.049, 9.141], [9.449, 0.382, 7.97], [4.343, 6.039, 6.036], [8.344, 2.953, 5.233], [6.679, 7.838, 13.146], [5.668, 2.918, 9.795], [3.778, 5.823, 12.532], [0.892, 5.282, 6.906], [4.426, 1.811, 5.994], [4.299, 2.592, 7.417], [5.72, 2.302, 5.146], [7.525, 1.653, 23.374], [0.704, 2.984, 19.705], [2.272, 0.509, 23.794], [0.63, 7.893, 19.599], [4.024, 1.66, 23.374], [9.128, 0.723, 16.41], [9.277, -0.012, 18.317], [2.269, 5.763, 23.802], [0.522, 2.913, 21.795], [9.272, 8.203, 23.743], [4.676, 7.074, 18.412], [8.692, 3.2, 15.518], [4.004, 3.129, 19.616], [5.777, 0.509, 23.797], [6.516, 1.273, 16.557], [2.254, 4.192, 20.217], [2.501, 1.749, 19.598], [7.285, 2.893, 19.673], [2.114, 9.451, 20.12], [0.52, 5.438, 21.987], [4.02, 6.913, 23.372], [2.054, 0.249, 18.408], [9.273, 9.571, 22.265], [7.477, 10.099, 15.422], [7.712, 7.968, 19.707], [5.739, 4.127, 20.2], [9.198, 5.367, 18.277], [9.346, 9.286, 20.09], [9.27, 5.761, 23.804], [0.521, 1.656, 23.375], [5.774, 9.574, 22.269], [5.866, 9.174, 20.076], [5.772, 5.765, 23.801], [5.878, 9.334, 16.358], [4.145, 6.349, 15.856], [8.718, 8.663, 15.852], [7.525, 0.188, 21.976], [5.772, 2.951, 23.749], [9.273, 2.948, 23.757], [2.271, 9.577, 22.265], [2.269, 8.204, 23.737], [0.521, 8.164, 21.784], [7.523, 6.91, 23.374], [0.521, 0.191, 21.979], [9.272, 4.32, 22.282], [7.532, 2.911, 21.796], [5.768, 8.206, 23.743], [0.298, 6.78, 14.411], [4.023, 8.165, 21.785], [6.806, 6.857, 14.398], [10.359, 7.708, 16.162], [2.378, 7.005, 19.604], [7.825, 1.076, 19.111], [5.941, 0.039, 18.146], [3.477, 3.72, 17.828], [7.527, 8.16, 21.787], [4.021, 5.437, 21.988], [0.196, 1.175, 18.994], [4.026, 0.191, 21.981], [5.772, 4.325, 22.279], [2.274, 2.951, 23.749], [7.621, 9.237, 18.153], [9.46, 6.734, 19.829], [6.248, 4.376, 15.376], [0.52, 6.912, 23.371], [7.419, 6.439, 18.506], [3.938, 8.321, 19.66], [9.271, 0.504, 23.795], [7.708, 3.808, 17.969], [7.524, 5.437, 21.988], [2.269, 4.324, 22.278], [4.024, 2.913, 21.792], [7.697, 2.82, 11.519], [7.002, 3.066, 16.375], [4.072, 4.657, 14.365], [1.837, 3.113, 16.671], [0.523, 6.683, 17.819], [8.396, 5.229, 14.457], [7.042, 0.577, 12.018], [9.269, 3.891, 20.055], [2.819, 5.839, 17.513], [0.365, 1.918, 14.757], [9.274, 4.518, 12.682], [5.462, 1.807, 19.112], [3.42, 2.292, 13.779], [3.948, 9.934, 18.331], [9.048, 6.061, 16.412], [0.509, 9.246, 17.904], [6.067, 7.007, 16.604], [1.041, 9.047, 14.964], [1.984, 0.598, 14.248], [2.159, 1.294, 16.721]]}, "run_times": ["melt and quench of 2 cells with the learned potential PET-MAD, 64 runs (164 atoms): 2,820 to 4,438 s each on 4 vCPUs (AMD EPYC, Intel Xeon).", "r²SCAN relaxation in VASP, 128 runs (164 atoms): 998 to 4,667 s each on 16 vCPUs (AMD EPYC, Intel Xeon).", "HSE06 single point in VASP, 4 runs (164 atoms): 1,735 to 1,908 s each on 16 vCPUs (AMD EPYC, Intel Xeon)."]}